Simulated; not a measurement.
{"film": "amorphous In–Zn oxide (In:Zn = 1:5)", "defect": "one added H", "method": "Plane-wave PAW DFT in VASP 6.6.1, with the potentials In_d, Ga_d_GW, Zn, O and H, at 450 eV, in a periodic amorphous cell of about 72 metal atoms, made self-consistent at the one k-point (¼, ¼, ¼). Each run begins with a rough one in PBEsol, which in a charged cell gives a BRMIX warning, as it starts from neutral atoms. Every run is a single point at a structure that r²SCAN relaxed in our DFT code, in a cell that a learned potential had quenched. A defect's structure is a minimum from a search about one site. It needn't be the lowest there, nor its charge the stable one. The cell has one defect for about 100 O, and a uniform background cancels any charge. Its O are matched to the perfect film's by the least movement, which also names any vacant site, and a distance from the defect is from the nearest of that site and its H. r²SCAN and LAK are meta-GGAs, and HSE06 is a screened hybrid. A quadrupole coupling, as NMR sees it, is C_Q = eQV_zz/h, where V_zz is the largest principal value in size of the electric field gradient at the nucleus, with the atoms at rest and no spin. η is that tensor's asymmetry, from 0 to 1, and near 1 the sign of C_Q means little. Q is 2.85783 for ²H, −25.58 for ¹⁷O, 772 for ¹¹⁵In, 107 for ⁷¹Ga and 122 for ⁶⁷Zn, in mb (Pyykkö, Mol. Phys. 116, 1328, 2018), the last good to 8%. The cores are frozen, so their polarisation is left out. The atoms described are any H, any hydroxyl's O, the nearest metal to any H on metal and, where electrons are trapped, the nearby metal or pair of metals whose spheres gain most s electrons in r²SCAN. Beside an H, those must also match the metals that hold the electrons in our DFT code. If that leaves no O or no metal, the most changed one is added, which is that within 4 Å whose 1s level the defect moves most, up or down. In, Ga and Zn count as bonded to O within 2.65, 2.35 and 2.5 Å, and to H within 2.45, 2.2 and 2.25, and H to O within 1.3.", "film's_making": "The film is modelled by 6 cubic, periodic and stoichiometric cells of 150 atoms, with no surface and no hydrogen of their own. A learned potential cooled each from a melt, at 30 K/ps from 1,900 to 700 K, at no pressure. Most compositions were cooled more slowly, but those like this one then tend to crystallise. 2 more of this film's cells were dropped for beginning to crystallise. r²SCAN relaxed the cells to zero pressure, though a cube keeps a shear stress of about 1 GPa, and aged them: it put a vacancy (neutral, and +2) or a proton at each O, or a hydride beside each metal atom, relaxed, undid that and relaxed again, and kept any form that was over 0.04 eV lower with no O–O or metal–metal bond. A wider search can still find lower ones. A sputtered or ALD film isn't made so, and its structure may differ.", "known_errors": "Against PySCF's r²SCAN with all electrons in 11 small molecules, the gradients at In, Ga and Zn were on average 10 to 12% too small with the usual potentials, and 2 to 4% with semicore ones, which free the next s and p shells. With either they were about 4% too small at O, and 3% too large at H. In four cells of amorphous InGaZnO₄, semicore potentials raised In's by 10%, Ga's by 9% and Zn's by 4%. No value here is corrected for that. In five defects' cells with the usual potentials, a cutoff of 600 eV or four k-points moved an element's in r²SCAN by under 1% on average. No larger cell was tried, and no second code has repeated a film.", "lab_check": "Against seven measured couplings of Zn, Ga and O in crystalline oxides and hydroxides, r²SCAN's median miss was 20%, which misses our bar of 15%, LAK's 20% and HSE06's 18%. r²SCAN's were 20 to 26% too small at three Ga, 43% at the one Zn, and up to 17% too large at three O. With semicore potentials, which we tried afterwards, its median miss was 18%. We found none at In or H, or in a film.", "series": "Quadrupole couplings: added H atoms in amorphous In–Zn oxide (In:Zn = 1:5)", "cell": {"name": "cell 5, site 147", "atoms_with_no_defect": "In12 Zn60 O78", "side_Å": 12.18, "film's_density_g/cm³": 5.92}, "charge": "−1", "hydrogen_is": "H on metal", "atoms_within_4_Å_of_the_defect_or_described_below,_by_their_numbers_in_this_cell,_xyz_in_Å": "H 150: 0.00 0.00 0.00; In 11: -1.07 1.22 -0.74; O 120: 2.09 1.56 0.05; Zn 52: 0.00 -2.39 1.17; O 91: -1.73 -0.46 -2.06; In 3: 2.00 0.65 -1.84; O 125: 1.42 -1.35 1.99; O 79: 0.40 -2.77 -0.81; Zn 65: 1.00 2.32 1.45; Zn 61: -2.54 -1.37 -0.48; O 143: -0.97 2.47 1.31; O 147: 0.33 1.99 -2.21; O 101: -2.96 0.34 0.56; Zn 40: 2.90 0.00 1.20; In 1: -0.28 -1.87 -2.57; O 98: -1.96 -2.29 1.14; O 78: 3.13 -0.87 -0.59; Zn 47: -2.61 -0.82 2.22; Zn 20: 0.67 -0.34 3.45; O 141: 1.43 -0.88 -3.16; Zn 33: 2.38 -2.74 -0.60; O 89: -1.30 -0.10 3.50; O 105: -2.51 2.63 -1.20; O 138: 1.43 1.53 3.22; Zn 68: -1.38 1.88 3.15", "about_this_form": ["This form came from a search for H on metal, which usually isn't the lowest at this charge: in r²SCAN a hydroxyl beside a metal–metal bond is often lower.", "The film doesn't go back once this defect is undone, so its changes include a lasting rearrangement."], "nuclei": [{"nucleus": "²H of atom 150", "is": "an H on metal", "neighbours_(and_how_many_O_each_metal_has)": "In at 1.78 Å (5 O); nearest O at 2.61 and 2.73 Å", "C_Q_MHz": {"r²SCAN": 0.047, "LAK": 0.048, "HSE06": 0.047}, "η": {"r²SCAN": 0.04, "LAK": 0.05, "HSE06": 0.05}}, {"nucleus": "¹⁷O of atom 91", "is": "the most changed O within 4 Å", "neighbours_(and_how_many_O_each_metal_has)": "Zn at 1.99 Å (4 O), Zn at 2.00 Å (4 O), In at 2.09 Å (4 O), In at 2.23 Å (5 O)", "from_the_defect_Å": 2.73, "in_the_perfect_film": "Zn at 1.99 Å (4 O), Zn at 2.06 Å (4 O), In at 2.11 Å (4 O), In at 2.19 Å (6 O)", "moved_from_there_Å": 0.28, "in_the_perfect_film_in_r²SCAN": {"C_Q_MHz": 2.24, "η": 0.11}, "C_Q_MHz": {"r²SCAN": 3.1, "LAK": 2.96, "HSE06": 3.21}, "η": {"r²SCAN": 0.4, "LAK": 0.42, "HSE06": 0.38}}, {"nucleus": "¹¹⁵In of atom 11", "is": "the nearest metal to an H on metal", "neighbours": "O at 2.07, 2.17, 2.23, 2.41 and 2.45 Å; H at 1.78 Å; nearest metal Zn at 2.98 Å", "from_the_defect_Å": 1.78, "in_the_perfect_film": "O at 2.08, 2.15, 2.19, 2.20, 2.33 and 2.52 Å; nearest metal Zn at 3.04 Å", "moved_from_there_Å": 0.22, "in_the_perfect_film_in_r²SCAN": {"C_Q_MHz": -184, "η": 0.38}, "C_Q_MHz": {"r²SCAN": -429, "LAK": -429, "HSE06": -451}, "η": {"r²SCAN": 0.29, "LAK": 0.28, "HSE06": 0.29}}], "other_atoms_within_4_Å": {"columns": "the atom (and its neighbours), its distance from the defect in Å, C_Q in MHz in the perfect film in r²SCAN, the same here in r²SCAN, LAK and HSE06, and η here in r²SCAN", "rows": ["O 120 (InZn3, was In2Zn2) 2.61 4.24 -3.47 -3.31 -3.57 0.80", "Zn 52 (4 O) 2.66 -23.5 -20.9 -21.3 -21.9 0.48", "In 3 (5 O) 2.79 -180 -157 -157 -163 0.42", "O 125 (Zn4) 2.79 -2.35 -2.22 -2.16 -2.24 0.35", "O 79 (In2Zn2) 2.91 -2.67 -3.06 -2.91 -3.20 0.49", "Zn 65 (4 O) 2.91 12.3 7.3 7.4 7.6 0.41", "Zn 61 (4 O) 2.92 23.1 23.6 24.1 23.9 0.29", "O 143 (In2Zn3) 2.96 1.08 1.93 1.83 1.99 0.27", "O 147 (In2Zn2) 2.99 2.25 2.37 2.22 2.52 0.42", "O 101 (In2Zn3) 3.03 -0.98 -1.28 -1.26 -1.31 0.51", "Zn 40 (5 O) 3.14 13.5 14.9 15.2 15.0 0.46", "In 1 (4 O) 3.19 -209 -168 -167 -177 0.88", "O 98 (Zn4) 3.22 -0.97 0.69 0.69 0.69 0.79", "O 78 (InZn3) 3.30 -1.92 -1.64 -1.56 -1.78 0.62", "Zn 47 (4 O) 3.52 14.7 13.9 14.3 14.2 0.70", "Zn 20 (4 O) 3.53 10.5 10.7 10.9 11.0 0.49", "O 141 (In3Zn) 3.58 2.30 2.70 2.51 2.90 0.58", "Zn 33 (4 O) 3.68 7.2 7.0 7.2 7.1 0.92", "O 89 (Zn4) 3.73 2.14 2.17 2.08 2.21 0.71", "O 105 (In2Zn) 3.83 4.36 4.66 4.34 4.92 0.55", "O 138 (Zn4) 3.84 2.45 2.75 2.62 2.84 0.49", "Zn 68 (4 O) 3.92 -17.8 -20.0 -20.4 -20.9 0.60"]}, "run_times": ["r²SCAN ground state, with core levels and field gradients, in VASP, 2 runs (150 to 151 atoms): 300 to 380 s each on 16 vCPUs (AMD EPYC, Intel Xeon).", "LAK ground state, with core levels and field gradients, in VASP (151 atoms): 482 s on 16 vCPUs (AMD EPYC).", "HSE06 ground state, with core levels and field gradients, in VASP (151 atoms): 1,968 s on 16 vCPUs (Intel Xeon)."]}